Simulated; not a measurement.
{"formula": "MgHfRh2", "space_group": "P4/mmm", "property": "plasma frequency and Fermi velocity", "method": {"name": "r²SCAN", "program": "The DFT code and BoltzTraP2 26.3.1", "known_error": "In our tests on 28 metals, its plasma frequencies missed the measured ones by 13% in the median and were mostly too high, most of all in the magnets Fe and FeSn, at 1.7 and 2.6 times the measured."}, "notes": ["BoltzTraP2 interpolated the bands from 294 irreducible k-points. The sums over the Fermi surface are at 300 K, without spin–orbit coupling. The plasma frequency is Drude's, unscreened. All electrons are taken to have one mean free path λ, which isn't calculated. Correlations that make electrons heavier are left out."], "structure": {"cell": {"a": 4.403, "c": 3.267}, "sites": [["Mg", "1a", 0, 0, 0], ["Hf", "1c", 0.5, 0.5, 0], ["Rh", "2e", 0, 0.5, 0.5]], "relaxed_in": "r²SCAN", "starting_structure": "a calculated one from the Open Quantum Materials Database"}, "values": {"plasma_frequency_eV": 2.95, "rms_fermi_velocity_1e5_m_per_s": 6.64, "resistivity_times_mean_free_path_1e-16_ohm_m2": 38.8, "lowest_plasma_frequency_eV": 2.83, "highest_plasma_frequency_eV": 3.0, "resistivity_times_mean_free_path_along_best_axis_1e-16_ohm_m2": 38.6, "resistivity_times_mean_free_path_along_worst_axis_1e-16_ohm_m2": 39.1}, "ground_state": {"method": "r²SCAN", "program": "dft", "energy_above_hull_meV_per_atom": 21, "magnetic_order": "none"}, "notes_on_the_results": {"notes": ["The plasma frequency is 3.00 eV in the ab plane and 2.83 along c, with a root mean square of 2.95. On their own k-mesh, these sums have 0.12 states per eV and atom at the Fermi level.", "The resistivity times λ is 38.6 × 10⁻¹⁶ Ω m² in the ab plane and 39.1 along c, with a harmonic mean of 38.8.", "The remaining notes are on the crystal's structure and ground state.", "The crystal lies 21 meV per atom above another structure of this formula, one from the Materials Project in space group Fm-3m."]}, "run_times": {"this_property": ["r²SCAN single point with band energies, 3 runs (4 atoms, 686 k-points): from 16 s (bands at 320 k-points) to 27 s (bands at 294 k-points) on 4 vCPUs (Intel Xeon), summing to 62 s.", "BoltzTraP2, band interpolation and Boltzmann transport, 2 runs (4 atoms, 5 bands): 8 s (294 irreducible k-points) and 9 s (120 irreducible k-points) on 4 vCPUs (AMD EPYC).", "Together these used 5.3 vCPU-minutes."]}}